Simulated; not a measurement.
{"formula": "ZnGaON", "space_group": "Pca2_1", "property": "point defect", "of": {"defect": "Li on Zn's site"}, "method": {"name": "HSE06 supercell at one k-point, with the atoms held where r²SCAN left them after a search in PBEsol, and corrected for its size", "program": "VASP 6.6.1, with our DFT code for the band gap and the permittivities, and pydefect 0.10.1 for the correction", "known_error": "Only two deep acceptors' levels were checked, which were 0.06 and 0.13 eV deeper than measured; it binds localised holes less deeply than our study in r²SCAN, by up to 2 eV in the widest gaps."}, "notes": ["Charges from +1 to −1 were calculated, in a supercell of 64 atoms whose images lie 10.0 Å apart. There, at one mean-value k-point, away from Γ, VASP relaxed ten defect structures with PBEsol, and then, with r²SCAN, the best at each charge that the defect held. A relaxation stops, often at its first step in the second functional, once it is predicted to gain under 4 meV more in the first or 8 meV in the second, and that gain is counted. One that runs out of steps may have up to 50 meV left. The size correction (after Kumagai and Oba) uses a static permittivity of 9.0 to 10.6 by axis.", "Only the nearest neighbours are listed, so longer bonds may be left out.", "The remaining notes are on the crystal's structure and ground state.", "The gap of an oxide of Zn, Cd, In or tetravalent Sn in r²SCAN is often half the real one."], "caution": "Some of these results are doubtful; see the notes after them.", "values": {"host_band_gap_eV": 2.68, "stable_charges": [0, -1], "further_charges_may_be_stable": true, "transition_levels": [{"charges": "0/-1", "above_valence_band_eV": 0.83, "below_conduction_band_eV": 1.84}]}, "structure": {"cell": {"a": 5.561, "b": 6.41, "c": 5.206}, "sites": [["Zn", "4a", 0.0792, 0.1336, 0], ["Ga", "4a", 0.0876, 0.6168, 0.0008], ["O", "4a", 0.0735, 0.1325, 0.3904], ["N", "4a", 0.0905, 0.6184, 0.3694]], "relaxed_in": "r²SCAN", "starting_structure": "a calculated one from the Open Quantum Materials Database"}, "ground_state": {"method": "r²SCAN", "program": "our DFT code", "energy_above_hull_meV_per_atom": 10, "magnetic_order": "none"}, "notes_on_the_results": {"notes": ["VASP then ran HSE06 on two of the defect's structures and on the perfect cell, with the atoms held. Those are the states that were stable in r²SCAN or might become so, and the hybrid hasn't tested any other charge. The valence-band top is the perfect cell's highest level, moved by r²SCAN's step from its k-point to the true top, and the gap of 2.7 eV is HSE06's by our DFT code.", "As the Fermi level rises through the gap, the defect's charge goes from 0 to −1. (0/−1) lies 0.83 eV above the valence-band top and 1.84 eV below the conduction-band bottom. No positive state was found to be stable in the gap (but no starting structure put a second hole into the first one's distortion).", "Counting from the valence-band top, the study from r²SCAN's energies, in the same gap, has (0/−1) at 0.89 eV. That study's energy at a charge of 0 isn't plain r²SCAN's, whose self-interaction tends to spread a carrier. The trapped hole's energy is taken from its orbital, as calculated in the same structure without that carrier.", "At a charge of −1, it has 3 O at 1.96 to 2.01 Å and 1 N at 2.02 Å, where Zn had 1 N at 1.97 Å and 3 O at 1.99 to 2.03 Å. At a charge of 0, with one unpaired electron and 74% of the atoms' spin on one N, it has 3 O at 1.90 to 1.96 Å and 1 N at 2.35 Å, where Zn had 1 N at 1.97 Å and 3 O at 1.99 to 2.03 Å.", "With self-interaction taken out, the study in r²SCAN traps a hole 0.89 eV from the valence-band top, at a charge of 0. Methods can differ by half an eV or more on such a carrier, even on one structure.", "HSE06 often makes so wide a gap too narrow, by a few tenths of an eV or, in the widest, by over 2 eV, so levels may lie further from one edge or both than is given, and one just inside the true gap may be missed.", "The remaining notes are on the crystal's structure and ground state.", "The crystal lies 10 meV per atom above another structure of this formula, one from our own calculations in space group P3m1."]}, "run_times": {"this_property": ["Our DFT code, r²SCAN single point (16 atoms, 48 k-points): 11 s on 4 vCPUs (AMD EPYC).", "Our DFT code, HSE06 single point (16 atoms, 54 k-points): 50 s on 16 vCPUs (AMD EPYC).", "Our DFT code, r²SCAN single point with band energies (16 atoms, 108 k-points, bands at 4 k-points): 19 s on 4 vCPUs (AMD EPYC).", "Our DFT code, r²SCAN DFPT Γ-point phonons, permittivity and Born charges with their ground state (16 atoms, 96 k-points, further k-points of its own for the field's response): 70 s on 16 vCPUs (AMD EPYC).", "pydefect, finite-size charge corrections, 15 runs: 2 to 3 s each on 4 vCPUs (AMD EPYC), summing to 37 s.", "Its runs, timed or not, include those on the perfect crystal, and the semilocal search for the defect's structures."]}}